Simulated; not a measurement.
{"formula": "Sr2La4Sb3N2", "space_group": "I4/mmm", "property": "plasma frequency and Fermi velocity", "method": {"name": "r²SCAN+rVV10", "program": "The DFT code and BoltzTraP2 26.3.1", "known_error": "In our tests on 28 metals, its plasma frequencies missed the measured ones by 13% in the median and were mostly too high, most of all in the magnets Fe and FeSn, at 1.7 and 2.6 times the measured."}, "notes": ["BoltzTraP2 interpolated the bands from 198 irreducible k-points. The sums over the Fermi surface are at 300 K, without spin–orbit coupling. The plasma frequency is Drude's, unscreened. All electrons are taken to have one mean free path λ, which isn't calculated. Correlations that make electrons heavier are left out."], "values": {"plasma_frequency_eV": 1.79, "rms_fermi_velocity_1e5_m_per_s": 3.68, "resistivity_times_mean_free_path_1e-16_ohm_m2": 60.3, "lowest_plasma_frequency_eV": 0.28, "highest_plasma_frequency_eV": 2.18, "resistivity_times_mean_free_path_along_best_axis_1e-16_ohm_m2": 40.5, "resistivity_times_mean_free_path_along_worst_axis_1e-16_ohm_m2": null}, "structure": {"cell": {"a": 4.957, "c": 26.45}, "sites": [["Sr", "4e", 0, 0, 0.3033], ["La", "8g", 0, 0.5, 0.085], ["Sb", "2a", 0, 0, 0], ["Sb", "4e", 0, 0, 0.1748], ["N", "4e", 0, 0, 0.4007]], "relaxed_in": "r²SCAN+rVV10", "starting_structure": "a calculated one from the Alexandria database"}, "ground_state": {"method": "r²SCAN+rVV10", "program": "dft", "energy_above_hull_meV_per_atom": 53, "magnetic_order": "none"}, "notes_on_the_results": {"notes": ["The plasma frequency is 2.18 eV in the ab plane and 0.28 along c, with a root mean square of 1.79. On their own k-mesh, these sums have 0.27 states per eV and atom at the Fermi level.", "The resistivity times λ is 40.5 × 10⁻¹⁶ Ω m² in the ab plane and 2400 along c, with a harmonic mean of 60.3. A product of over 999 isn't given as a value, since it is only rough, and the k-mesh's noise can make it far too low."]}, "run_times": {"this_property": ["r²SCAN+rVV10 single point with band energies, 5 runs (11 atoms, 128 k-points): from 9 s (bands at 35 k-points) to 44 s (bands at 320 k-points) on 16 vCPUs (AMD EPYC), summing to 2.2 min.", "BoltzTraP2, band interpolation and Boltzmann transport, 3 runs (11 atoms, 3 bands): from 2 s (35 irreducible k-points) to 3 s (198 irreducible k-points) on 4 vCPUs (AMD EPYC), summing to 7 s.", "Together these used 35 vCPU-minutes."]}}